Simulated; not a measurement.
{"formula": "Cs3Ca2NpS6", "space_group": "C2/m", "property": "refractive index and optical absorption", "method": {"name": "r²SCAN+rVV10 by independent particles, moved to HSE06's gap, without excitons, local fields, phonons or spin–orbit coupling", "program": "dft", "known_error": "We have no test on magnets, and in our tests on 54 other crystals with direct gaps over 1.2 eV, it missed the refractive index measured below the gap by 3% on average."}, "notes": ["Spin–orbit coupling, which is left out, splits a partly filled f shell, and may change the gap and this spectrum markedly.", "The onsets share the error of HSE06's gap. We have no test on such magnets, and in our tests on four magnetic dioxides of actinides HSE06 missed the measured gap by 0.3 eV on average.", "Coordinates of k are in the reciprocal axes of the conventional cell.", "The remaining notes are on the crystal's structure and ground state.", "A partly filled 5f shell has several states in r²SCAN, and a calculation can end in one that is up to 0.1 eV per atom above the lowest, with another gap and another ranking of the magnetic orders.", "The ground state's moments on neptunium are the spins alone, without the orbital moments that spin–orbit coupling brings. The real moments on neptunium, and their order, may be quite different, or they may vanish.", "r²SCAN puts the filled 5f levels of neptunium too high and the empty ones too low, so the real gap may be much wider than r²SCAN's.", "r²SCAN+rVV10 can choose the wrong magnetic order, or give one to a crystal that really has none."], "caution": "Some of these results are doubtful; see the notes after them.", "structure": {"cell": {"a": 7.109, "b": 12.33, "c": 8.315, "beta": 106.53}, "sites": [["Cs", "2a", 0, 0, 0], ["Cs", "4g", 0, 0.3253, 0], ["Ca", "4h", 0, 0.1658, 0.5], ["Np", "2d", 0, 0.5, 0.5], ["S", "4i", 0.2529, 0, 0.6863], ["S", "8j", 0.2151, 0.3446, 0.6813]], "relaxed_in": "r²SCAN+rVV10", "starting_structure": "a calculated one from the Alexandria database"}, "values": {"refractive_index_at_long_wavelengths": 2.16, "electronic_permittivity": 4.69, "refractive_index_at_589_nm": 2.37, "refractive_index_at_589_nm_by_polarisation": {"nearly perpendicular to the ab plane": 2.29, "at 36° from b": 2.36, "at 35° from a": 2.44}, "birefringence_at_long_wavelengths": 0.052, "birefringence_at_589_nm": 0.151, "abbe_number": null, "onset_of_direct_absorption_at_1_per_μm_eV": 2.21, "onset_above_band_gap_eV": 0.22, "onset_of_direct_absorption_at_10_per_μm_eV": 2.81, "direct_absorption_at_589_nm_per_μm": 0.4, "efficiency_of_an_ideal_solar_cell_0.5_μm_thick_by_direct_absorption_percent": 15.8}, "ground_state": {"method": "r²SCAN+rVV10", "program": "dft", "energy_above_hull_meV_per_atom": 15, "magnetic_order": "ferromagnetic", "kind_of_order_is_decided_in_this_method": false}, "notes_on_the_results": {"notes": ["Every transition is moved up by 1.17 eV, which makes the least direct gap 2.08 eV, as in HSE06. The band gap in HSE06 is 1.98 eV, and without phonons nothing is absorbed between the two.", "The transition across r²SCAN+rVV10's least direct gap, at a point near k = (0.31, 0.7, −0.26), is forbidden or nearly so: its Kane energy 2|p|²/m is under 0.01 eV. The first transition at that point whose mean Kane energy is 1 eV or more lies 2.37 eV higher.", "Some polarisation reaches 1 per μm at 2.11 eV, and at 2.29 eV all of them do, a spread of 0.18 eV. The first polarisation lies at 26° from a and the last at 39° from c, 77° apart. In between, the strongest absorption falls back to 1.8 per μm, at 2.20 eV.", "Up to 9 eV, the mean ε₂, smoothed by 0.1 eV, has peaks of 1.8 at 3.1 eV and 3.9 at 4.5 eV.", "Light of 589 nm lies above the direct gap, so the index there is the real part of a complex one, which we haven't tested and which can change fast with the wavelength. The mean index rises by 0.0740 from 656 to 486 nm, for an Abbe number of 18.5, which doesn't count, since the crystal absorbs at or near those wavelengths.", "Sunlight (AM1.5G) offers 14.9 mA/cm² above the band gap of 1.98 eV, of which a film 500 nm thick on a mirror, with no reflection at its front, absorbs 10.2 by direct transitions. With only the radiative loss of a perfect absorber with that gap, a film's efficiency would be 15.8%. That is as uncertain as the absorption near the edge.", "The shift exceeds the gap that it corrects, so the strength of the absorption near the edge is uncertain. Where that absorption is strong, the index is uncertain too, even at long wavelengths. In a magnet one shift for all transitions is crude, and those within an ion's own shell, which colour many such crystals, are missing. Its magnetic order, with its orbitals, has less symmetry than the given structure, and so adds to any difference between polarisations. Domains, or warmth, would average that part out. With Np, spin–orbit coupling could lower the edge by anything from almost nothing to about 1.2 eV, and no value from this spectrum is corrected for that. If p, d or f levels of Np form a band edge, spin–orbit coupling mixes them, which can brighten a weak or forbidden transition, though not one that parity forbids, and can shrink the spread between polarisations. r²SCAN+rVV10 misplaces the f levels of Np, so the transitions from or to them are unreliable.", "The remaining notes are on the crystal's structure and ground state.", "The magnetic order is undecided, since the lowest states are too close to rank with confidence.", "The gap depends on the order: in r²SCAN+rVV10 and on the same k-points, another state, with opposed spins and no net moment, has a gap that is 0.08 eV wider.", "A distortion to a lower symmetry strains the crystal by up to 0.3% and shifts atoms by up to 0.01 Å, which is averaged out in the structure that is given."]}, "run_times": {"this_property": ["HSE06 single point with band energies, 2 runs (12 atoms, 3×3×3 k-mesh, bands at 8 k-points, spin-polarised): 7.2 to 10 min each on 16 vCPUs.", "PBEsol+U single point, 2 runs (12 atoms, 8 k-points, spin-polarised): 17 s to 2.1 min each on 4 vCPUs (Intel Xeon).", "PBEsol+U search for the lowest filling of the orbitals (12 atoms, 8 k-points, spin-polarised, light settings): 2.2 min on 4 vCPUs (Intel Xeon).", "r²SCAN+rVV10 single point with independent-particle optics, 2 runs (12 atoms, 140 k-points, spin-polarised): 3.0 min (1 k-point for the optics, 42 empty bands) and 23 min (84 empty bands, k·p interpolation between the k-points) on 16 vCPUs (Intel Xeon).", "Together these used 12 vCPU-hours."]}}